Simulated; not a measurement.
{"material": "LaPt₂ on 4H-SiC(000-1)", "family": "contacts to silicon carbide", "design": {"semiconductor": "4H-SiC", "face": "(000-1)", "contact": "LaPt2"}, "name": "LaPt₂ on 4H-SiC(000-1)", "semiconductor": "4H-SiC", "semiconductor_face": "(000-1)", "contact": "LaPt2", "contact_structure": "relaxed from COD 1523578", "contact_space_group": "Fd-3m", "spin": "none, so any magnetic order is left out", "terminating_element": null, "segregated_element": null, "method": "Periodic cells of alternating semiconductor and contact, each with two interfaces and its own orientation of the contact, which takes the strain. The learned potential PET-MAD chose each cell's endings and arrangement. Our DFT code then relaxed all but the semiconductor's middle in r²SCAN (PAW, 480 eV). A barrier joins r²SCAN's Fermi level to the bulk's HSE06 band edges through the electrostatic potential in that middle, with spin–orbit coupling in the valence edge. It is the named face's, and the interface energy is the mean of that face's and the opposite one's. The interface energy is against the bulk semiconductor and the strained contact, whose strain energy is the learned potential's, at the chemical potentials given, which are in the middle of any range that is left free, and against the pure element for any added atoms. That with no reservoir has each cell at the potentials that favour it least, of those that the two crystals allow. A relaxation has settled once its forces are under 0.12 eV/Å and the next step promises under 0.03 eV, or once they are under 0.35 eV/Å and two steps have gained under 0.03 eV.", "check_against_measurements": {"summary": "This method failed its comparison with measurements on such contacts. Against 8 published barriers of cleanly laid or reacted contacts on bare 6H-SiC, it was 0.39 eV off (root mean square), and 0.18 eV too high on average. Seven more, on oxygen-covered 3C-SiC, were 0.71 eV too low. Over all 15, the difference between two contacts was 0.51 eV off, which is worse than the 0.41 eV of predicting none, and had the right sign in only 12 of 23 pairs that differ by 0.2 eV or more. Most compounds, and interface energies, are unchecked. The calculated gaps are 0.11 to 0.14 eV under the measured ones in Hara's thesis (Kyoto University). So these values are this method's, and aren't known to be a real contact's.", "properties": {}}, "notes": ["with one cell, the barrier is that of the arrangement found, and another search could give a different one", "on this polar face the barrier is rough, as the potential's slope in the semiconductor's middle is followed in a straight line to the face", "every interface is clean and at 0 K; the search lets the outer 3 to 4 Å of each crystal mix, which for a reactive metal can take up most or all of the contact, as that may be only 11 Å thick", "the search is short and can miss the lowest arrangement, and the barriers have no image lowering or band bending", "the k-mesh is shifted to leave out the zone's centre, so states at a band's very edge aren't sampled; a negative barrier means that the Fermi level lies in the band, and its size is rough", "VASP supplied the band edges' small steps from the k-mesh to the true extrema, and the spin–orbit shift", "the search could add or remove outer atoms, so the element that meets the contact needn't be the one that usually ends this face"], "electron_barrier_eV": 0.66, "hole_barrier_eV": 2.47, "hse06_band_gap_eV": 3.14, "interface_energy_J_per_m2": 1.02, "interface_energy_with_no_reservoir_J_per_m2": 2.05, "values_are": "means over the cells", "cells_without_a_result": 0, "barrier_standard_error_eV": 0.27, "barrier_standard_error_is": "from the 0.27 eV by which such a contact's cells usually scatter", "chemical_potentials_against_the_elements_eV": {"Si": -0.36, "C": -0.36, "La": -1.74, "Pt": -0.87}, "cells": [{"contact_face": "(111)", "contact_strains_percent": [-3.7, -3.7], "area_angstrom2": 24.6, "formula": "C24La5Pt12Si28", "electron_barrier_eV": 0.66, "hole_barrier_eV": 2.47, "interface_energy_J_per_m2": 1.02, "rough_electron_barrier_at_the_opposite_face_eV": 1.78, "k_mesh": [6, 6, 1], "largest_force_eV_per_angstrom": 0.095, "relaxation_settled": true, "thickest_mixed_layer_angstrom": 0.0, "contact_atoms": 17, "contact_atoms_over_3.6_angstrom_from_the_semiconductors": 9, "structure_from_the_learned_potential": {"lattice_angstrom": [[4.614, 2.664, 0.0], [-4.614, 2.664, 0.0], [-1.187, -1.003, 35.952]], "species": ["La", "Pt", "La", "Pt", "Si", "Pt", "Si", "Si", "Si", "C", "C", "C", "Si", "Si", "Si", "C", "C", "C", "Si", "Si", "Si", "C", "C", "C", "Si", "Si", "Si", "C", "C", "C", "Si", "Si", "Si", "C", "C", "C", "Si", "Si", "Si", "C", "C", "C", "Si", "Si", "Si", "C", "C", "C", "Si", "Si", "Si", "C", "C", "C", "Si", "Si", "Si", "Pt", "Pt", "La", "Pt", "Pt", "Pt", "La", "Pt", "La", "Pt", "Pt", "Pt"], "cartesian_positions_angstrom": [[-0.324, 1.873, -15.717], [2.655, 1.922, -14.992], [1.295, 4.467, -14.253], [-1.181, 3.08, -12.727], [1.418, 1.805, -12.698], [-0.61, 0.417, -12.674], [-1.525, 2.676, -10.42], [-0.01, 0.022, -10.409], [1.543, 2.649, -10.398], [0.016, 3.564, -9.775], [3.064, 3.564, -9.764], [-3.075, 3.54, -9.754], [0.006, 3.556, -7.875], [-3.075, 3.551, -7.868], [3.073, 3.556, -7.868], [-0.0, 1.779, -7.255], [-1.536, 4.441, -7.255], [1.538, 4.441, -7.245], [0.0, 1.778, -5.354], [1.538, 4.441, -5.351], [-1.537, 4.441, -5.355], [1.538, 0.89, -4.723], [-1.537, 0.889, -4.722], [-0.0, 3.553, -4.722], [1.538, 0.888, -2.832], [-1.538, 0.888, -2.832], [0.0, 3.552, -2.832], [-1.538, 2.664, -2.209], [0.0, 0.0, -2.209], [1.538, 2.664, -2.209], [-1.538, 2.664, -0.315], [0.0, 0.0, -0.315], [1.538, 2.664, -0.315], [1.538, 0.888, 0.315], [-1.538, 0.888, 0.315], [0.0, 3.552, 0.315], [1.538, 0.888, 2.203], [-1.538, 0.888, 2.203], [0.0, 3.552, 2.203], [0.0, 1.776, 2.826], [1.538, 4.44, 2.826], [-1.538, 4.44, 2.826], [-0.002, 1.777, 4.714], [1.537, 4.436, 4.714], [-1.536, 4.44, 4.714], [1.538, 0.887, 5.345], [-1.538, 0.887, 5.362], [-0.0, 3.551, 5.366], [1.537, 0.886, 7.209], [-1.538, 0.885, 7.243], [-0.0, 3.549, 7.249], [1.54, 2.656, 7.871], [-1.545, 2.661, 7.872], [0.003, 0.002, 7.873], [-1.698, 2.747, 9.736], [0.16, 0.1, 9.736], [1.544, 2.482, 9.737], [-0.002, 3.555, 11.161], [-1.537, 0.886, 11.218], [1.538, 0.887, 12.254], [1.54, 3.561, 13.91], [3.837, 2.214, 13.903], [-0.758, 2.213, 13.917], [-3.077, 3.555, 15.615], [-0.007, 3.562, 16.259], [-1.533, 0.888, 16.852], [0.79, 2.206, 18.557], [-3.824, 2.203, 18.607], [-1.513, 3.537, 18.65]]}, "structure_relaxed_in_r2scan": {"lattice_angstrom": [[4.614, 2.664, 0.0], [-4.614, 2.664, 0.0], [-1.169, -1.014, 35.936]], "species": ["La", "Pt", "La", "Pt", "Si", "Pt", "Si", "Si", "Si", "C", "C", "C", "Si", "Si", "Si", "C", "C", "C", "Si", "Si", "Si", "C", "C", "C", "Si", "Si", "Si", "C", "C", "C", "Si", "Si", "Si", "C", "C", "C", "Si", "Si", "Si", "C", "C", "C", "Si", "Si", "Si", "C", "C", "C", "Si", "Si", "Si", "C", "C", "C", "Si", "Si", "Si", "Pt", "Pt", "La", "Pt", "Pt", "Pt", "La", "Pt", "La", "Pt", "Pt", "Pt"], "cartesian_positions_angstrom": [[-0.329, 1.925, -15.701], [2.68, 1.962, -15.028], [1.292, 4.514, -14.262], [-1.191, 3.107, -12.758], [1.413, 1.86, -12.676], [-0.606, 0.448, -12.674], [-1.527, 2.663, -10.435], [-0.002, 0.003, -10.412], [1.543, 2.637, -10.379], [0.014, 3.547, -9.77], [3.069, 3.551, -9.762], [-3.07, 3.526, -9.746], [0.006, 3.546, -7.879], [-3.074, 3.538, -7.871], [3.074, 3.548, -7.875], [0.001, 1.77, -7.246], [-1.534, 4.433, -7.247], [1.539, 4.431, -7.234], [-0.0, 1.773, -5.356], [1.539, 4.436, -5.351], [-1.536, 4.436, -5.356], [1.538, 0.886, -4.716], [-1.537, 0.884, -4.714], [0.001, 3.548, -4.714], [1.538, 0.888, -2.832], [-1.538, 0.888, -2.832], [0.0, 3.552, -2.832], [-1.538, 2.664, -2.209], [0.0, 0.0, -2.209], [1.538, 2.664, -2.209], [-1.538, 2.664, -0.315], [0.0, 0.0, -0.315], [1.538, 2.664, -0.315], [1.538, 0.888, 0.315], [-1.538, 0.888, 0.315], [0.0, 3.552, 0.315], [1.538, 0.888, 2.203], [-1.538, 0.888, 2.203], [0.0, 3.552, 2.203], [0.0, 1.776, 2.826], [1.538, 4.44, 2.826], [-1.538, 4.44, 2.826], [-0.002, 1.779, 4.719], [1.537, 4.438, 4.72], [-1.535, 4.442, 4.719], [1.538, 0.89, 5.344], [-1.538, 0.889, 5.358], [-0.0, 3.553, 5.364], [1.537, 0.894, 7.218], [-1.539, 0.894, 7.25], [-0.001, 3.557, 7.261], [1.542, 2.665, 7.872], [-1.546, 2.668, 7.868], [0.001, 0.012, 7.869], [-1.722, 2.736, 9.741], [0.158, 0.069, 9.745], [1.573, 2.516, 9.75], [-0.007, 3.53, 11.152], [-1.516, 0.887, 11.247], [1.54, 0.88, 12.256], [1.556, 3.554, 13.915], [3.846, 2.202, 13.868], [-0.746, 2.203, 13.87], [-3.072, 3.545, 15.606], [-0.033, 3.55, 16.214], [-1.546, 0.887, 16.822], [0.765, 2.216, 18.527], [-3.827, 2.213, 18.551], [-1.526, 3.572, 18.609]]}}], "notes_on_the_results": {"notes": ["the search could add or remove atoms at the chemical potentials given, as if from a reservoir, and the interface energy includes what that gained; had the two crystals been their only source, with pure elements left over, the same cells would give 2.05 J/m², or less if those elements reacted in turn"]}, "run_times": ["structure search with the learned potential PET-MAD (69 atoms): 695 s on 16 vCPUs (AMD EPYC).", "r²SCAN relaxation in our DFT code (69 atoms): 52 s on 16 vCPUs (AMD EPYC).", "r²SCAN single point in our DFT code (69 atoms): 90 s on 16 vCPUs (AMD EPYC)."]}